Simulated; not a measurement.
{"formula": "MnGaSn2S5", "space_group": "Cmc2_1", "property": "lattice thermal conductivity", "of": {"temperature_K": 300}, "method": {"name": "the phonons' Boltzmann equation with three-phonon, four-phonon and isotope scattering but none by electrons or spins, and wave-like tunnelling between branches, on forces from r²SCAN+rVV10", "program": "The DFT code, phono3py 4.13 and FourPhonon 1.3, with our own scripts for the force constants", "known_error": "In our tests near 300 K, some in PBEsol, crystals that were too anharmonic for this method or had imaginary modes came out at 0.3 to 4 times the measured value."}, "notes": ["The crystal is taken as perfectly ordered, and any mixing of its elements on one kind of site, as in a solid solution, would usually lower the conductivity, and greatly if their masses differ widely.", "An element's sites are numbered in the order in which the structure lists them.", "The supercells' electrons are smeared by 0.2 eV, which weakens any anomaly that comes from the Fermi surface.", "Wavevectors q are in the reciprocal axes of the conventional cell. After ≡ comes the shortest equivalent one.", "The values leave out spin–orbit coupling.", "The remaining notes are on the crystal's structure and ground state.", "r²SCAN+rVV10 can give a metal moments that are too large, or that the real one lacks, and can choose the wrong order."], "caution": "Some of these results are doubtful; see the notes after them.", "values": {"conductivity_W_per_m_K": null}, "structure": {"cell": {"a": 3.63, "b": 18.105, "c": 11.923}, "sites": [["Mn", "4a", 0, 0.2173, 0], ["Ga", "4a", 0, 0.4354, 0.4326], ["Sn", "4a", 0, 0.104, 0.2711], ["Sn", "4a", 0, 0.1324, 0.6335], ["S", "4a", 0, 0.0399, 0.0417], ["S", "4a", 0, 0.2836, 0.6326], ["S", "4a", 0, 0.3142, 0.3744], ["S", "4a", 0, 0.3535, 0.9789], ["S", "4a", 0, 0.4983, 0.2689]], "relaxed_in": "r²SCAN+rVV10", "starting_structure": "a calculated one from the Alexandria database"}, "ground_state": {"method": "r²SCAN+rVV10", "program": "dft", "energy_above_hull_meV_per_atom": 59, "magnetic_order": "antiferromagnetic"}, "notes_on_the_results": {"notes": ["The conductivity isn't settled, since at 300 K the calculated widths of its phonons are on average 8.0% of their frequencies, and we trust this perturbation theory only up to 8%. Without four-phonon scattering, whose calculated rates are unsure once they are so high, the mean width would be 5.1%. The fitted force constants give no imaginary phonon.", "Much of the heat would pass by tunnelling between modes, which this method overestimates in a crystal of weakly bound layers, chains or molecules. The solution itself came to 0.65 W/(m K), as a mean over directions. That and the figures below may be far off, and count as no values. In our tests, crystals that were too anharmonic mostly came out at 0.4 to 0.9 times their measured conductivities, but CuI at 4 times. The force constants were fitted to the forces in 40 randomly displaced supercells, without the long-range forces of Born charges, which need a gap.", "By direction, the solution came to 1.29 W/(m K) along a, 0.31 along b and 0.35 along c. The lowest isn't settled, since much of it is tunnelling between modes, which this method overestimates across weakly bound layers or chains.", "The forces are those of the antiferromagnetic state that was calculated, at 0 K. Its spins then have less symmetry than the crystal, so the fit averages the force constants over their domains, and misses the harmonic forces by 2.0%. Heat that the spins carry is left out, and so is their scattering of phonons. That scattering would lower the lattice's part, above all where the spins are disordered. In r²SCAN+rVV10 the crystal has no gap, or one of under 0.1 eV. Heat that electrons carry, which is most of a good metal's, is left out, and so is their scattering of phonons. In our test, InAs, InSb and black phosphorus, whose calculated gaps are under 0.1 eV, came within 13% of their measured conductivities. Cu, TiC and θ-TaN came within 15% of the lattice's part in published calculations that have that scattering, but W was 4 times as high. Al was about 2 to 3.5 times as high as published even without it. TiN, HfN, TaC and NbC, which were checked for their high values, were 4 to 9 times as high as published lattice parts.", "The heat capacity is 1.76 MJ/(m³ K). In displacements as large as classical thermal motion's, the cubic forces are 20% of the harmonic ones. The strongest bonds set that figure, which says little of a loosely held atom. Over all the modes, most of which carry little heat, the phonons' widths are on average 8.0% of their frequencies, and would be 5.1% without four-phonon scattering. Four-phonon collisions make 23% of the scattering of those that carry the heat.", "Half of the heat is carried by phonons below 78 cm⁻¹, and nine tenths below 210, in a spectrum that reaches 381. Half is carried by free paths of over 1.8 nm, in modes that hold 5.7% of the heat capacity. Half is carried by phonons that are faster than 1.4 km/s, and half by those that live longer than 1.5 ps. These medians follow whichever modes still carry the heat, so more scattering can raise them.", "By frequency, in steps of 50 cm⁻¹ from zero, the shares of the heat are 31, 37, 17, 3, 6 and 3%, with 2% above 300. By branch, counted from the lowest at each wavevector, the first 6 carry 6, 12, 7, 5, 2 and 2%, and the other 48 together 67%.", "These are the 8 modes with the largest shares of the heat on this mesh of 390 wavevectors, each with its number of equivalent wavevectors, its frequency, speed and lifetime, and their joint share: branch 2 at q = (1/13, 0, 0), ×2, 16 cm⁻¹, 2.3 km/s, 20 ps, 2.7%; branch 2 at q = (0, 0, 1/5), ×2, 12 cm⁻¹, 2.0 km/s, 24 ps, 1.9%; branch 2 at q = (0, 1/3, 0), ×2, 13 cm⁻¹, 1.9 km/s, 22 ps, 1.9%; branch 2 at q = (1/13, 0, 1/5), ×4, 19 cm⁻¹, 2.0 km/s, 11 ps, 1.8%; branch 3 at q = (0, 1/3, 0), ×2, 14 cm⁻¹, 2.0 km/s, 16 ps, 1.5%; branch 4 at q = (1/13, 1/3, 1/5), ×8, 40 cm⁻¹, 3.2 km/s, 2.0 ps, 1.5%; branch 1 at q = (1/13, 1/3, 1/5), ×8, 17 cm⁻¹, 1.8 km/s, 5.9 ps, 1.3%; branch 2 at q = (0, 1/3, 1/5), ×4, 17 cm⁻¹, 1.9 km/s, 9.3 ps, 1.2%. The modes nearest Γ also stand for the longer waves that the mesh misses, so their shares, and those of the lowest frequencies, depend on the mesh. The four-phonon rates are sampled at random, so the lifetime and share of a mode that is scattered mostly that way can be far off.", "It would be 30% higher without four-phonon scattering, 1% higher with one isotope of each element, and 2% higher by relaxation times. Tunnelling between modes gives 33% of it, or 0.22 W/(m K), which is left out of the shares of the heat above. Our own correction for the longest sound waves, which phono3py's mesh samples poorly, gives 5% of the conductivity. In grains of 100 nm, whose walls scatter every phonon, it is 0.62 W/(m K), or 95% as much. That includes 0.22 W/(m K) of tunnelling, which was calculated again with the walls' scattering added to the modes' widths. Of the heat in those grains, tunnelling aside, half is carried below 81 cm⁻¹ and nine tenths below 214, and the lowest three branches carry 21%. Tunnelling isn't calculated again for the mean values without four-phonon scattering and with one isotope of each element, but is held at 0.22 W/(m K).", "By the fitted force constants, the lowest optical mode at Γ is 35 cm⁻¹, moving the atoms mostly along a, with 76% of its kinetic energy on Sn (58% on Sn1 and 19% on Sn2) and 17% on S; and the lowest mode of the waves that double the cell, at the zone-boundary point q = (1, 0, 0) ≡ (0, 1, 0), is 17 cm⁻¹, with 80% of its kinetic energy on Sn (42% on Sn1 and 38% on Sn2) and 14% on S. Under 40 cm⁻¹ the fit can be off by tens of cm⁻¹, and can hide a weak instability. A mode can be low because its atoms are heavy, so these shares needn't show which atom is held most loosely.", "At 300 K its phonons are strongly damped. Heat then also shifts their frequencies, which is left out, and can change the value by a third or more.", "Its harmonic spectrum, by frozen waves, leaves it unsettled whether any mode is imaginary.", "The remaining notes are on the crystal's structure and ground state.", "The ground state's bands, in r²SCAN+rVV10, touch or overlap only slightly, and that functional can close a real gap."]}, "run_times": {"this_property": ["Drawing of randomly displaced supercells: 3 s on 4 vCPUs (AMD EPYC).", "r²SCAN+rVV10 single point, 42 runs (spin-polarised): from 2.0 min (108 atoms, 12 k-points) to 12 min (180 atoms, 2×2×2 k-mesh) on 16 vCPUs, summing to 3.8 h.", "r²SCAN+rVV10 single point, 2 runs (180 atoms, 18 k-points, spin-polarised): 9.2 to 11 min each on 32 vCPUs (Intel Xeon).", "phono3py and FourPhonon, phonon Boltzmann transport with three-phonon scattering and randomly sampled four-phonon processes, after a fit of force constants to given forces (18 atoms, 390 three-phonon q-points): 4.9 min on 16 vCPUs (Intel Xeon).", "Together these used 73 vCPU-hours."]}}